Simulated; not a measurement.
{"formula": "Y3AgGa", "space_group": "Cmcm", "property": "orbital make-up of the electronic states", "method": {"name": "r²SCAN, with Löwdin's projections of the states", "program": "our DFT code", "known_error": "In our tests on 61 crystals, our DFT code and VASP agreed within 0.05 eV on a centre and 1 point on a share nine times in ten, but another choice of orbitals often changes a share by 10 to 60% of itself, and typically moves a centre by 0.1 eV, or by 0.3 for an early metal's d and 0.7 for a metal's p."}, "notes": ["Our DFT code projects the states on free atoms' orbitals, made orthogonal by Löwdin's method, and our own script averages over energy, so counts and shares are approximate.", "A shell's centre is the mean energy of the middle 80% of its filled states, over all its element's atoms, and its marks are the means around their 10% and 90% points. Its count includes its share of the bonds, so a formally empty shell has one too.", "Energies are from the Fermi level, and states are counted down to −12 eV, or −17 for Y 4d, Ga 4s and Ga 4p. A shell may have gaps between its marks, so its centre is a mean and needn't be a level. Weight in a distant band can pull a mark far out, and the centre too.", "Densities of states are of both spins, and are converged to about 5%, except beside narrow peaks and in dips. Those at the Fermi level are averaged over about 0.1 eV, so beside a steep edge they take in its tail.", "The rest of the states lies in shells that aren't named, such as most elements' outer s, or in no orbital, as between the atoms. Most metals' empty p shells aren't projected on, so their neighbours' counts and shares take in part of that weight.", "The d shell of Y is wide enough to take in part of the neighbours' states, so its weight in the filled states and at the Fermi level can be too high.", "The remaining notes are on the crystal's structure and ground state.", "r²SCAN can give a metal moments that are too large, or that the real one lacks, and can choose the wrong order."], "structure": {"cell": {"a": 5.107, "b": 19.468, "c": 5.146}, "sites": [["Y", "4c", 0, 0.066, 0.25], ["Y", "4c", 0, 0.2496, 0.25], ["Y", "4c", 0, 0.4332, 0.25], ["Ag", "4c", 0, 0.6563, 0.25], ["Ga", "4c", 0, 0.8424, 0.25]], "relaxed_in": "r²SCAN", "starting_structure": "a calculated one from the Alexandria database"}, "values": {"filled_shells": {"Y 4d": {"electrons_per_atom": 2.0, "centre_eV": -1.61, "lower_mark_eV": -4.8, "upper_mark_eV": -0.3}, "Ag 4d": {"electrons_per_atom": 9.7, "centre_eV": -5.23, "lower_mark_eV": -5.4, "upper_mark_eV": -4.9}, "Ga 4s": {"electrons_per_atom": 1.2, "centre_eV": -6.25, "lower_mark_eV": -7.0, "upper_mark_eV": -3.5}, "Ga 4p": {"electrons_per_atom": 2.7, "centre_eV": -1.74, "lower_mark_eV": -4.1, "upper_mark_eV": -0.4}}, "states_at_the_fermi_level_per_eV_per_atom": 0.63, "mean_states_per_eV_per_atom_in_ranges_from_the_fermi_level": {"−1.5 to 0 eV": 0.75, "−0.3 to 0 eV": 0.64, "0 to 0.3 eV": 0.77, "0 to 1.5 eV": 0.85}, "shares_at_the_fermi_level_percent": {"Y 4d": 77, "Ga 4p": 10, "Ag 4d": 3, "Ga 4s": 1, "the rest": 10}, "states_at_the_fermi_level_per_eV_per_atom_of_its_element": {"Y 4d": 0.8, "Ag 4d": 0.087, "Ga 4s": 0.023, "Ga 4p": 0.3}}, "ground_state": {"method": "r²SCAN", "program": "our DFT code", "energy_above_hull_meV_per_atom": 56, "magnetic_order": "antiferromagnetic"}, "notes_on_the_results": {"notes": ["Within 1.5 eV of the Fermi level the density of states, per eV and atom and averaged over about 0.1 eV, is highest (1.13) at +0.95 eV. Within 1.5 eV of the Fermi level it is lowest (0.57) at +0.40 eV."]}, "run_times": {"this_property": ["Our DFT code, r²SCAN single point with density of states, 2 runs (20 atoms, 112 k-points, 637-point k-mesh for the density of states, spin-polarised): 7.1 to 7.2 min each on 16 vCPUs (AMD EPYC)."]}}